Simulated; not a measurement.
{"formula": "Te", "space_group": "R-3", "property": "lattice thermal conductivity", "of": {"temperature_K": 300}, "method": {"name": "the phonons' Boltzmann equation with three-phonon, four-phonon and isotope scattering, and wave-like tunnelling between branches, on forces from r²SCAN+rVV10", "program": "The DFT code, phono3py 4.13 and FourPhonon 1.3, with our own scripts for the force constants", "known_error": "In our test of r²SCAN+rVV10 near 300 K on 14 crystals of layers or chains, and none of molecules, it was typically a factor of 1.4 from the measured value, and mostly too high."}, "notes": ["The conductivity is a mean over directions, for the perfect lattice as it is at 0 K, whether or not that survives to this temperature.", "The force constants were fitted to the forces in 186 randomly displaced supercells.", "Across weak bonds the value is the least sure: in three layered crystals, other random supercells moved it by 11 to 24%, and the ratio of the best direction to the worst by up to 37%.", "The strongest bonds set the cubic forces' share, which says little of a loosely held atom.", "The carriers' medians are weighted by the heat that each mode carries, and that of the free path needn't be the product of the other two. These medians follow whichever modes still carry the heat, so more scattering can raise them.", "The carriers' speed along a direction is only its part that way, and the figures that name no direction are of the mean.", "Branches are counted from the lowest at each wavevector.", "The phonons' mesh has 2,205 wavevectors, and a listed mode's share of the heat is that of all its equivalent wavevectors together. The modes nearest Γ also stand for the longer waves that the mesh misses, so their shares, and those of the lowest frequencies, depend on the mesh.", "Tunnelling between branches is in the conductivity, and is left out of the shares of the heat and of the medians.", "The grains' walls are taken to scatter every phonon. The values by axis within one grain have the bulk crystal's tunnelling.", "Wavevectors q are in the reciprocal axes of the conventional cell.", "The values leave out spin–orbit coupling.", "The remaining notes are on the crystal's structure and ground state.", "Without spin–orbit coupling, a narrow gap in r²SCAN+rVV10 of a compound of Sb, Te, Hg or Tl can be too wide as well as too narrow."], "structure": {"cell": {"a": 12.228, "c": 4.813}, "sites": [["Te", "18f", 0.0377, 0.2191, 0.1476]], "relaxed_in": "r²SCAN+rVV10", "starting_structure": "a calculated one from the Alexandria database"}, "values": {"conductivity_W_per_m_K": 1.2, "conductivity_by_axis_W_per_m_K": {"a": 1.5, "b": 1.5, "c": 0.64}, "isotopically_pure_conductivity_W_per_m_K": 1.2, "conductivity_in_100_nm_grains_W_per_m_K": 1.0, "conductivity_by_axis_within_one_100_nm_grain_W_per_m_K": {"a": 1.3, "b": 1.3, "c": 0.5}, "frequency_below_which_heat_is_carried_in_100_nm_grains_cm-1": {"50%": 35, "90%": 85}, "percent_of_heat_by_the_lowest_three_branches_in_100_nm_grains": 69, "lattice_thermal_diffusivity_mm2_per_s": 1.0, "isochoric_heat_capacity_MJ_per_m3_K": 1.18, "heat_carriers": {"median_free_path_nm": 10, "median_speed_km_per_s": 1.3, "median_lifetime_ps": 7.9, "percent_of_heat_capacity_that_carries_half_the_heat": 3.7}, "heat_carriers_along_the_best_direction": {"median_speed_km_per_s": 0.97, "median_lifetime_ps": 7.6, "percent_of_heat_capacity_that_carries_half_the_heat": 2.6}, "heat_carriers_along_the_worst_direction": {"median_speed_km_per_s": 0.81, "median_lifetime_ps": 12, "percent_of_heat_capacity_that_carries_half_the_heat": 0.98}, "frequency_below_which_heat_is_carried_cm-1": {"50%": 32, "90%": 78}, "percent_of_heat_by_frequency_cm-1": {"0 to 20": 25, "20 to 40": 40, "40 to 60": 19, "60 to 80": 6, "80 to 100": 4, "100 to 120": 0, "120 to 140": 3, "over 140": 3}, "percent_of_heat_by_branch": {"1": 28, "2": 23, "3": 22, "4": 6, "5": 4, "6": 3, "7 to 18": 13}, "modes_that_carry_the_most_heat": [{"branch": 1, "at": "q = (1/7, 0, 0)", "equivalent_wavevectors": 6, "frequency_cm-1": 6, "speed_km_per_s": 1.4, "lifetime_ps": 130, "percent_of_heat": 2.0}, {"branch": 3, "at": "q = (1/7, 0, 0)", "equivalent_wavevectors": 6, "frequency_cm-1": 13, "speed_km_per_s": 2.8, "lifetime_ps": 27, "percent_of_heat": 1.8}, {"branch": 2, "at": "q = (1/7, 0, 1/15)", "equivalent_wavevectors": 6, "frequency_cm-1": 10, "speed_km_per_s": 1.8, "lifetime_ps": 67, "percent_of_heat": 1.6}, {"branch": 3, "at": "q = (0, 0, 1/15)", "equivalent_wavevectors": 2, "frequency_cm-1": 8, "speed_km_per_s": 1.7, "lifetime_ps": 160, "percent_of_heat": 1.6}, {"branch": 2, "at": "q = (1/7, 0, 0)", "equivalent_wavevectors": 6, "frequency_cm-1": 9, "speed_km_per_s": 2.0, "lifetime_ps": 38, "percent_of_heat": 1.3}, {"branch": 1, "at": "q = (0, 1/7, 1/15)", "equivalent_wavevectors": 6, "frequency_cm-1": 8, "speed_km_per_s": 1.4, "lifetime_ps": 69, "percent_of_heat": 1.1}, {"branch": 3, "at": "q = (0, 1/7, 1/15)", "equivalent_wavevectors": 6, "frequency_cm-1": 16, "speed_km_per_s": 2.7, "lifetime_ps": 20, "percent_of_heat": 1.1}, {"branch": 1, "at": "q = (1/7, 0, 1/15)", "equivalent_wavevectors": 6, "frequency_cm-1": 8, "speed_km_per_s": 1.4, "lifetime_ps": 72, "percent_of_heat": 1.1}], "heat_capacity_weighted_anharmonic_linewidth_percent_of_frequency": 2.4, "cubic_forces_at_classical_thermal_displacements_percent_of_harmonic": 21, "four_phonon_percent_of_heat_carrying_phonons_scattering": 9, "tunnelling_percent_of_conductivity": 7}, "measured": ["Measured on Te (P3121): thermal conductivity 2.35 W/(m K) (300 K).", "Measured on Te (rhombohedral, P3121): thermal conductivity 0.0197 W/(cm K) (in the basal plane, 300 K).", "Measured on Te (P3121): thermal conductivity 3.38 W/(m K) (along c, 295 K).", "Measured on Te (P3121): thermal conductivity 1.97 W/(m K) (in the basal plane, 295 K).", "Measured on Te (trigonal, P3121): thermal conductivity 3.38 W/(m K) (single crystal, along c, 298 K).", "Measured on Te (trigonal, P3121): thermal conductivity 2.3 W/(m K) (298 K).", "Measured on Te (P3121): thermal conductivity 2.1 W/(m K) (single crystal, in the basal plane, 273.2 K)."], "ground_state": {"method": "r²SCAN+rVV10", "program": "dft", "energy_above_hull_meV_per_atom": 27, "magnetic_order": "none"}, "notes_on_the_results": {"notes": ["The conductivity would be 10% higher without four-phonon scattering, and 1% higher in the relaxation-time approximation.", "Our own correction for the longest sound waves, which phono3py's mesh samples poorly, gives 6% of the conductivity.", "Tunnelling isn't calculated again for the mean values without four-phonon scattering, with one isotope of each element and in grains, but is held at 0.09 W/(m K).", "By the fitted force constants, the lowest optical mode at Γ is 64 cm⁻¹; and the lowest mode of the waves that double the cell, at q = (1/2, 0, 1/2), is 30 cm⁻¹. Under 40 cm⁻¹ the fit can be off by tens of cm⁻¹, and can hide a weak instability.", "A separate calculation of its harmonic spectrum, by frozen waves, found no imaginary mode at its own wavevectors.", "The remaining notes are on the crystal's structure and ground state.", "The crystal lies 27 meV per atom above another structure of this formula, a measured one (COD 9008580) in space group P3_221, whose strongest bonds, judged by their lengths, form chains."]}, "run_times": {"this_property": ["Drawing of randomly displaced supercells: 1 s on 4 vCPUs (Intel Xeon).", "r²SCAN+rVV10 single point, 188 runs: from 10 s (18 atoms, 20 k-points) to 43 s (30 atoms, 3×3×3 k-mesh) on 16 vCPUs (AMD EPYC), summing to 68 min.", "r²SCAN+rVV10 single point, 2 runs (18 atoms, 12 k-points): 17 s each on 4 vCPUs (AMD EPYC).", "phono3py and FourPhonon, phonon Boltzmann transport with three-phonon scattering and randomly sampled four-phonon processes, after a fit of force constants to given forces (6 atoms, 2,205 three-phonon q-points): 8.5 min on 16 vCPUs (AMD EPYC).", "Together these used 20 vCPU-hours."]}}